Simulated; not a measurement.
{"series": "MoO2Br2* → MoOBr2* + O* on Mo(110)", "what_changes": "the layer that covers the face", "about": "These values are gathered from the members' own records, and the series may have further members that aren't given here. A pair of members is compared in the methods that have both. The methods disagree on it if two put it in opposite orders, each by more than any stated margin, and it's otherwise too close to tell if one is within that margin. Signs are counted likewise. A percentage is null where the mean size is within the margin. Agreement between methods doesn't show that they're right.", "quantities": [{"quantity": "the top above the free molecule, in eV", "methods_and_checks": ["Plane-wave PAW DFT. rev-vdW-DF2 made the structures and vibrations, from starts that learned potentials proposed, and r²SCAN+rVV10, optB88-vdW and RPBE are single points on those structures. optB88-vdW is close kin to rev-vdW-DF2, so their agreement shows little. RPBE has no dispersion, so it binds large fragments too weakly, to the slab and to each other. A star marks what is adsorbed. Energies are electronic, with no zero-point energy unless they say so. PET-MAD ran with D3 dispersion. A covered cell keeps its whole layer, and no barrier to getting through that is counted. Against 15 barriers of small molecules on Ru, Rh, Ir and NiAl, derived from measurements (three are those of functionals that match molecular beams, one of them RPBE), the mean absolute error was 0.41 eV (46% of the mean size) in rev-vdW-DF2, 0.50 (55%) in r²SCAN+rVV10, 0.35 (39%) in optB88-vdW and 0.16 (18%) in RPBE. On average rev-vdW-DF2 put the 7 from the gas 0.56 eV (77%) too low, the 5 splittings on the surface 0.29 eV (31%) too low and the 3 recombinations 0.28 eV (22%) too high. In rev-vdW-DF2, 29 differences between them of over 0.2 eV (0.87 on average) were 58% off, and 86% had the right sign. So rev-vdW-DF2 missed our pass mark (0.2 eV and 25%, with differences under 50% off and 85% right in sign). RPBE met it. Trends between faces are barely tested. No measured case had a halogen, a precursor or a large ligand, or was on Mo or a silicide. That check is of clean faces. Among spectators only two values were checked, water's binding among O on Ru and CO's barrier to burning among O on Rh (with 0.44 of a layer, against the measured 0.5), and the mean absolute error was 0.18 eV (20% of the mean size) in rev-vdW-DF2, 0.33 (37%) in r²SCAN+rVV10, 0.18 (21%) in optB88-vdW and 0.27 (30%) in RPBE. These are too few for a pass."], "members": [{"member": "none", "rev-vdW-DF2": -5.08, "r²SCAN+rVV10": -5.71, "optB88-vdW": -5.03, "RPBE": -2.97}, {"member": "Br*, 4 in the cell, or 3.6 a nm²", "note": "Its own record lists doubts. ", "rev-vdW-DF2": -4.12, "r²SCAN+rVV10": -4.67, "optB88-vdW": -4.12, "RPBE": -1.8}, {"member": "C2H5*, 4 in the cell, or 3.6 a nm²", "note": "Its own record lists doubts. ", "rev-vdW-DF2": -4.66, "r²SCAN+rVV10": -5.26, "optB88-vdW": -4.79, "RPBE": -2.41}, {"member": "Br*, 6 in the cell, or 5.3 a nm²", "note": "Its own record lists doubts. ", "rev-vdW-DF2": -3.43, "r²SCAN+rVV10": -3.97, "optB88-vdW": -3.42, "RPBE": -1.0}, {"member": "H*, 6 in the cell, or 5.3 a nm²", "note": "Its own record lists doubts.", "rev-vdW-DF2": -4.71, "r²SCAN+rVV10": -5.24, "optB88-vdW": -4.66, "RPBE": -2.6}, {"member": "O*, 7 in the cell, or 6.2 a nm²", "note": "Its own record lists doubts. ", "rev-vdW-DF2": -3.68, "r²SCAN+rVV10": -4.21, "optB88-vdW": -3.57, "RPBE": -1.41}, {"member": "CH3*, 8 in the cell, or 7.1 a nm²", "note": "Its own record lists doubts.", "rev-vdW-DF2": -2.16, "r²SCAN+rVV10": -2.82, "optB88-vdW": -2.11, "RPBE": 0.4}, {"member": "NH*, 8 in the cell, or 7.1 a nm²", "note": "Its own record lists doubts. ", "rev-vdW-DF2": -4.37, "r²SCAN+rVV10": -4.86, "optB88-vdW": -4.3, "RPBE": -2.03}, {"member": "O*, 9 in the cell, or 8.0 a nm²", "note": "Its own record lists doubts. ", "rev-vdW-DF2": -3.34, "r²SCAN+rVV10": -3.85, "optB88-vdW": -3.15, "RPBE": -0.88}, {"member": "CO*, 12 in the cell, or 10.7 a nm²", "note": "Its own record lists doubts.", "rev-vdW-DF2": -0.89, "r²SCAN+rVV10": -1.55, "optB88-vdW": -0.55, "RPBE": 2.68}, {"member": "H*, 12 in the cell, or 10.7 a nm²", "note": "Its own record lists doubts. ", "rev-vdW-DF2": -3.91, "r²SCAN+rVV10": -4.44, "optB88-vdW": -3.89, "RPBE": -1.85}, {"member": "NH*, 12 in the cell, or 10.7 a nm²", "note": "Its own record lists doubts. ", "r²SCAN+rVV10": -2.34, "optB88-vdW": -1.84, "RPBE": 0.25}, {"member": "O*, 12 in the cell, or 10.7 a nm²", "note": "The Mo–O distance is already 2.81 Å in the minimum before this saddle, which is past what counts as a bond. Its own record lists doubts. ", "r²SCAN+rVV10": -2.75, "optB88-vdW": -2.22, "RPBE": 0.1}, {"member": "Si*, 12 in the cell, or 10.7 a nm²", "note": "Its own record lists doubts.", "rev-vdW-DF2": -1.71, "r²SCAN+rVV10": -2.01, "optB88-vdW": -1.65, "RPBE": 0.41}, {"member": "Al*, 16 in the cell, or 14.3 a nm²", "note": "On the lowest proposed path DFT found no saddle, and its start relaxed straight to the products. Its own record lists doubts.", "rev-vdW-DF2": -3.39, "r²SCAN+rVV10": -3.99, "optB88-vdW": -3.59, "RPBE": -1.76}, {"member": "Zn*, 16 in the cell, or 14.3 a nm²", "note": "Its own record lists doubts.", "rev-vdW-DF2": -0.14, "r²SCAN+rVV10": -0.62, "optB88-vdW": -0.29, "RPBE": 1.33}, {"member": "B*, 26 in the cell, or 23.2 a nm²", "note": "Its own record lists doubts.", "rev-vdW-DF2": -1.67, "r²SCAN+rVV10": -1.78, "optB88-vdW": -1.75, "RPBE": -0.29}]}]}